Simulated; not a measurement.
{"formula": "NaInSe2", "space_group": "R-3m", "property": "relaxed structure and ground state", "method": {"name": "AM05", "program": "VASP 6.6.1", "in_general": "The crystal is relaxed with density functional theory in VASP, a plane-wave PAW code, using AM05, a GGA functional, with spin. DFT starts from a learned potential's guess (PET-MAD or PET-OMat) where that lies near the starting structure, and from the starting structure too where the guess goes far. A few collinear magnetic orders are tried wherever a moment survives, and the relaxation keeps the starting symmetry unless such an order lowers it. All this is at 0 K, for perfectly ordered crystals, without zero-point energy, spin–orbit coupling, a Hubbard U or long-range dispersion forces. VASP gives the energies, forces and stresses, and our own optimiser moves the atoms and the cell, with the stress corrected for the finite cutoff."}, "values": {"volume_Å3_per_atom": 24.12, "density_g_per_cm3": 5.09, "formation_energy_eV_per_atom": -0.79, "band_gap_eV": 1.07, "least_direct_gap_eV": 1.24, "magnetic_order": "none"}, "structure": {"cell": {"a": 3.983, "c": 21.073}, "sites": [["Na", "3a", 0, 0, 0], ["In", "3b", 0, 0, 0.5], ["Se", "6c", 0, 0, 0.2395]], "relaxed_in": "AM05", "starting_structure": "a measured one from the Crystallography Open Database", "before_relaxation": {"space_group": "R-3m", "cell": {"a": 3.972, "c": 20.89}, "sites": [["Na", "3a", 0, 0, 0], ["In", "3b", 0, 0, 0.5], ["Se", "6c", 0, 0, 0.24]]}}, "measured": ["Measured at an unlisted temperature: a = 3.972 Å and c = 20.890 Å (Hoppe et al., Zeitschrift für anorganische und allgemeine Chemie 309, 49, 1961; COD 1537426). The relaxed volume is 1.4% larger. In the measured cell, the relaxed fractional coordinates put every atom within 0.01 Å of its measured place."], "notes_on_the_results": {"notes": ["Relaxed NaInSe₂: space group R-3m, 4 atoms in the primitive cell, 24.12 Å³ per atom, 5.09 g/cm³", "Neighbours: Na has 6 Se at 3.03 Å [NaSe₆ octahedron, angles 82 to 98°]. In has 6 Se at 2.76 Å [InSe₆ octahedron]. Se has 3 In at 2.76 Å and 3 Na at 3.03 Å. The shortest Na–Na distance is 3.98 Å and In–In 3.98 Å.", "Formation energy: −0.790 eV per atom, from bcc Na (space group Im-3m), tetragonal In (space group I4/mmm) and trigonal Se (space group P3_121).", "Magnetism: no moments survive from a start with parallel spins.", "Band gap (AM05): 1.07 eV, indirect, from a point near k = (0, 0.13, 1.07) to the zone-boundary point k = (0, 0.5, 1). The least direct gap is 1.24 eV, at Γ. Here k is in the reciprocal axes of the conventional cell."]}, "run_times": {"this_calculation": ["VASP, AM05 single point, 2 runs (4 atoms): 15 s (64 k-points, spin-polarised, light settings) and 16 s (242 k-points) on 16 vCPUs (AMD EPYC).", "The learned potential PET-OMat, finite-difference Hessian to precondition DFT's relaxation (4 atoms): 7 s on 4 vCPUs (AMD EPYC).", "VASP, AM05 relaxation (4 atoms, 64 k-points, 3 steps): 21 s on 16 vCPUs (Intel Xeon).", "VASP, AM05 single point with band energies (4 atoms, 108 k-points, bands at 184 k-points): 51 s on 16 vCPUs (AMD EPYC).", "Together these used 28 vCPU-minutes."]}}